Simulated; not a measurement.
{"formula": "WNi6Al", "space_group": "P4/mmm", "property": "relaxed structure and formation energy", "method": {"name": "r²SCAN", "program": "dft", "known_error": "On alloys and other crystals with few anions or none in our tests, it missed measured formation enthalpies by 0.05 eV per atom and volumes by 1.5% on average. Its competing phases and elements may have used any of our builds. Put on one zero, their energies agreed within 0.13 meV per atom in nine of ten, but about one magnetic run in fifty ended in another state."}, "notes": ["A learned potential took the relaxation's first steps, and DFT finished it. No distortion of lower symmetry was looked for, except any that an order of spins or orbitals brings, so the crystal may be unstable against one.", "The values with spin–orbit coupling rest on a further run, with no atom moved. All the others leave it out.", "The hull is built from a list of measured and predicted phases of these elements, in the same method. Most of those were relaxed by a learned potential and then loosely by DFT, which in a few left the potential's cell as it was.", "In our tests the cohesive energies of 22 transition metals missed by 0.4 eV per atom on average, and a compound carries its elements' errors in proportion.", "The states at the Fermi level are averaged over about 0.1 eV.", "A label such as Ni1 counts that element's sites, in the structure's order.", "The formation energy is relative to bcc W, ferromagnetic fcc Ni and fcc Al.", "Our list of phases has no other structure of this formula, so none was compared."], "values": {"formation_energy_eV_per_atom": -0.229, "energy_above_hull_meV_per_atom": 24, "cohesive_energy_eV_per_atom": 5.16, "band_gap_eV": 0.0, "states_at_fermi_level_per_eV_per_atom": 0.78, "unenhanced_sommerfeld_coefficient_mJ_per_K2_per_mol_of_atoms": 1.84, "density_g_per_cm3": 10.35, "volume_Å3_per_atom": 11.29, "magnetic_order": "none", "formation_energy_with_spin_orbit_eV_per_atom": -0.227, "band_gap_with_spin_orbit_eV": 0.0, "states_at_fermi_level_with_spin_orbit_per_eV_per_atom": 0.77, "dimensions_of_bonding": 3, "is_polar": false, "nearest_neighbours_Å": {"Ni–Ni": 2.51, "W–Ni": 2.51, "Ni–Al": 2.52}, "neighbours": {"W": "12 Ni (8 at 2.51 and 4 at 2.52 Å) [cuboctahedron]", "Ni1": "8 Ni at 2.51 Å and 4 W at 2.52 Å [cuboctahedron]", "Ni2": "8 Ni at 2.52 Å and 4 Al at 2.52 Å [cuboctahedron]", "Ni3": "2 W at 2.51 Å, 8 Ni (2 at 2.51 and 6 at 2.52 Å) and 2 Al at 2.52 Å [cuboctahedron]", "Al": "12 Ni at 2.52 Å [cuboctahedron]"}, "shortest_distances_of_other_pairs_Å": {"W–Al": 3.55, "W–W": 3.57, "Al–Al": 3.57}, "lowest_mixture_of_other_formulas": [{"formula": "WNi9Al2", "space_group": "P4/mmm", "share_of_atoms": 0.75, "formation_energy_eV_per_atom": -0.315, "structure_is_from": "Alexandria"}, {"formula": "WNi3", "space_group": "Pmmn", "share_of_atoms": 0.25, "formation_energy_eV_per_atom": -0.068, "structure_is_by_analogy": true}], "energy_above_that_mixture_meV_per_atom": 24}, "structure": {"cell": {"a": 3.566, "c": 7.106}, "sites": [["W", "1a", 0, 0, 0], ["Ni", "1c", 0.5, 0.5, 0], ["Ni", "1d", 0.5, 0.5, 0.5], ["Ni", "4i", 0, 0.5, 0.2494], ["Al", "1b", 0, 0, 0.5]], "relaxed_in": "r²SCAN", "before_relaxation": {"source": "a calculated one, made by putting other elements into a structure from the Materials Project or the Crystallography Open Database and relaxing it with the learned potential PET-OMat", "space_group": "P4/mmm", "cell": {"a": 3.605, "c": 7.135}, "sites": [["W", "1a", 0, 0, 0], ["Ni", "1c", 0.5, 0.5, 0], ["Ni", "1d", 0.5, 0.5, 0.5], ["Ni", "4i", 0, 0.5, 0.2494], ["Al", "1b", 0, 0, 0.5]]}}, "notes_on_the_results": {"notes": ["The relaxed crystal is itself among the listed phases, one from Alexandria.", "No lower state came from starting with parallel or opposed spins."]}, "run_times": {"relaxation_and_ground_state": ["r²SCAN single point, 12 runs: from 7 s (8 atoms, 100 k-points, spin-polarised) to 26 s (16 atoms, 196 k-points, spin-polarised, light settings) on 4 vCPUs (AMD EPYC), summing to 2.6 min.", "r²SCAN single point (16 atoms, 250 k-points, spin-polarised, light settings): 14 s on 16 vCPUs (AMD EPYC).", "r²SCAN relaxation (8 atoms, 432 k-points, 5 steps): 15 s on 4 vCPUs (AMD EPYC).", "r²SCAN single point with band energies (8 atoms, 486 k-points, bands at 234 k-points): 18 s on 4 vCPUs (AMD EPYC).", "r²SCAN single point with density of states (8 atoms, 216 k-points, 1,728-point k-mesh for the density of states): 16 s on 4 vCPUs (AMD EPYC).", "r²SCAN+SOC single point with density of states (8 atoms, 216 k-points, 1,728-point k-mesh for the density of states): 17 s on 16 vCPUs (AMD EPYC).", "Together these used 22 vCPU-minutes."]}}